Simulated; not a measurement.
{"formula": "Ag4TiSe4", "space_group": "I-42m", "property": "second-order optical susceptibility", "method": {"name": "r²SCAN perturbation theory to third order, for the electrons at low frequency with the ions held, on the structure from r²SCAN+rVV10", "program": "Our DFT code, with our own scripts for the figures over directions", "known_error": "In our tests on CdTe, ZnGeP₂, GaAs and ZnO, whose gaps in r²SCAN are under 1.5 eV, the largest entries were 1.2, 1.2, 1.35 and 3.2 times those measured with infrared light (ZnO's by Zu et al., arXiv:2304.14532), and a smaller entry was far rougher."}, "notes": ["The response has local fields but no excitons, and keeps r²SCAN's own gap, which is about 1.3 eV on its k-mesh, though a mesh can miss the band edges.", "d is half of χ⁽²⁾, in Voigt's notation with x, y and z along a, b and c. Symmetry, and Kleinman's at low frequency, gives the entries that aren't listed, and all change sign in the inverted crystal.", "A powder's d is Kurtz and Perry's root mean square over orientations, which ignores phase matching. The largest d is a size, without its sign.", "Miller's ratio is the powder's d over the cube of the mean linear susceptibility.", "The remaining notes are on the crystal's structure and ground state.", "r²SCAN+rVV10 puts Cu's and Ag's filled d levels too high, so such a compound's gap is typically 0.6 to 1.1 eV too narrow, and can close."], "caution": "Some of these results are doubtful; see the notes after them.", "values": {"powder_d_pm_per_V": 54.1, "largest_d_with_pump_and_harmonic_polarised_alike_pm_per_V": 73.9, "light_polarised_for_that_d": "at θ = 55° from z and φ = 45° from x", "d_pm_per_V": {"d14": 64.0}, "refractive_indices_for_light_polarised": {"across c": 2.82, "along c": 2.764}, "miller_ratio_pm_per_V": 0.168}, "structure": {"cell": {"a": 6.206, "c": 11.346}, "sites": [["Ag", "4c", 0, 0.5, 0], ["Ag", "4e", 0, 0, 0.2792], ["Ti", "2a", 0, 0, 0], ["Se", "8i", 0.226, 0.226, 0.1256]], "relaxed_in": "r²SCAN+rVV10", "starting_structure": "a calculated one, made by putting other elements into a structure from the Materials Project or the Crystallography Open Database and relaxing it with the learned potential PET-OMat"}, "ground_state": {"method": "r²SCAN+rVV10", "program": "our DFT code", "energy_above_hull_meV_per_atom": 61, "magnetic_order": "none"}, "repeats": [{"of": "the static χ⁽²⁾", "report": ["Static χ⁽²⁾: not repeated. The semilocal gap is under 1.8 eV, which is too narrow for the k-points that we allow in ABINIT."]}], "notes_on_the_results": {"notes": ["A polar vibration, at 17i cm⁻¹, is too near zero to tell whether the crystal would distort."]}, "run_times": {"this_property": ["Our DFT code, r²SCAN DFPT Raman tensors and χ⁽²⁾ with their ground state (9 atoms, 4×4×4 k-mesh, 6×6×6 k-mesh for the density and further k-points of its own for the field's response): 2.2 min on 16 vCPUs (AMD EPYC)."]}}